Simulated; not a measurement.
{"formula": "BaCoGa", "space_group": "P4/nmm", "property": "electric field gradients and quadrupole couplings", "method": {"name": "r²SCAN+rVV10", "program": "dft", "known_error": "These runs use the DFT code's usual PAW data, as the ground state did."}, "notes": ["The gradients are for atoms at rest. Vzz is the tensor's principal value of largest size. A coupling is the size of eQVzz/h, for the isotope's tabulated quadrupole moment Q (Stone, IAEA, INDC(NDS)-0833, 2021).", "The remaining notes are on the crystal's structure and ground state.", "r²SCAN puts the magnetic metals Cr, Fe and Co too low in energy beside many of their compounds, so one that has been made can seem unstable, most of all where that element is among its competing phases.", "r²SCAN+rVV10 can give a metal moments that are too large, or that the real one lacks, and can choose the wrong order."], "caution": "Some of these results are doubtful; see the notes after them.", "values": {"sites": {"Ba": {"Vzz_1e21_V_per_m2": -4.28, "asymmetry": 0.02, "isotope": "137Ba", "quadrupole_coupling_size_MHz": 24.4, "highest_NQR_line_MHz": 12.2}, "Co": {"Vzz_1e21_V_per_m2": 3.91, "asymmetry": 0.0, "isotope": "59Co", "quadrupole_coupling_size_MHz": 39.7, "highest_NQR_line_MHz": 8.51}, "Ga": {"Vzz_1e21_V_per_m2": 4.31, "asymmetry": 0.01, "Vzz_axis": "along c", "isotope": "69Ga", "quadrupole_coupling_size_MHz": 17.8, "highest_NQR_line_MHz": 8.92}}}, "structure": {"origin_choice": 2, "cell": {"a": 4.322, "c": 9.204}, "sites": [["Ba", "2c", 0.25, 0.25, 0.283], ["Co", "2a", 0.75, 0.25, 0], ["Ga", "2c", 0.25, 0.25, 0.8901]], "relaxed_in": "r²SCAN+rVV10", "starting_structure": "a calculated one from the Alexandria database"}, "ground_state": {"method": "r²SCAN+rVV10", "program": "dft", "energy_above_hull_meV_per_atom": 197, "magnetic_order": "ferrimagnetic"}, "notes_on_the_results": {"notes": ["At Ba and Co, a coarser mesh of k-points may change the gradient by up to a quarter, or by 0.04 × 10²¹ V/m² where it is small.", "The gradients are those of the magnetic state, whose order, uneven filling of the orbitals or slight distortion can give a site a gradient or an asymmetry that the structure's symmetry forbids. Where it makes a site's atoms differ, the largest is given. Vzz runs from +1.98 to +3.91 at Co. An NQR line leaves out the hyperfine field of that order, which would split it."]}, "run_times": {"this_property": ["r²SCAN+rVV10 single point with electric field gradients (6 atoms, 2,352 k-points, spin-polarised): 4.2 min on 4 vCPUs (Intel Xeon).", "r²SCAN+rVV10 single point with electric field gradients on a coarser k-mesh as a check (6 atoms, 1,152 k-points, spin-polarised): 2.2 min on 4 vCPUs (Intel Xeon).", "Together these used 26 vCPU-minutes."]}}